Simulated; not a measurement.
{"formula": "SbO2(OH)", "space_group": "Fdd2", "property": "orbital make-up of the electronic states", "method": {"name": "r²SCAN, with Löwdin's projections of the states", "program": "our DFT code", "known_error": "In our tests on 61 crystals, our DFT code and VASP agreed within 0.05 eV on a centre and 1 point on a share nine times in ten, but another choice of orbitals often changes a share by 10 to 60% of itself, and typically moves a centre by 0.1 eV, or by 0.3 for an early metal's d and 0.7 for a metal's p."}, "notes": ["Our DFT code projects the states on free atoms' orbitals, made orthogonal by Löwdin's method, and our own script averages over energy, so counts and shares are approximate.", "A shell's centre is the mean energy of the middle 80% of its filled states, over all its element's atoms, and its marks are the means around their 10% and 90% points. Its count includes its share of the bonds, so a formally empty shell has one too.", "What a shell has below the lowest energy that is counted, as in the 2s bands of N, O and F, is left out, so its count can be short.", "Energies are from the valence-band top, and states are counted down to −12 eV, or −17 for Sb 5s. A shell may have gaps between its marks, so its centre is a mean and needn't be a level. Weight in a distant band can pull a mark far out, and the centre too.", "The shares of the highest filled and the lowest empty state are means over any states that are degenerate with them. Those within 0.3 eV can differ, since a flatter band nearby can outweigh that state.", "The rest of the states lies in shells that aren't named, such as most elements' outer s, or in no orbital, as between the atoms.", "These states are calculated without spin–orbit coupling, which would split Sb 5p.", "The remaining notes are on the crystal's structure and ground state.", "The gap in r²SCAN is typically 20 to 30% too narrow, by our tests."], "structure": {"cell": {"a": 9.899, "b": 10.651, "c": 10.633}, "sites": [["Sb", "16b", 0.1246, 0.1249, 0], ["O", "8a", 0, 0, 0.0589], ["O", "8a", 0, 0, 0.6858], ["O", "16b", 0.0048, 0.3133, 0.3781], ["O", "16b", 0.0361, 0.2549, 0.1206], ["H", "16b", 0.0326, 0.1996, 0.5741]], "relaxed_in": "r²SCAN", "starting_structure": "a calculated one from the Materials Project"}, "values": {"filled_shells": {"Sb 5s": {"electrons_per_atom": 0.7, "centre_eV": -8.56, "lower_mark_eV": -9.8, "upper_mark_eV": -5.1}, "Sb 5p": {"electrons_per_atom": 1.1, "centre_eV": -5.04, "lower_mark_eV": -7.4, "upper_mark_eV": -2.2}, "O 2p": {"electrons_per_atom": 5.1, "centre_eV": -2.65, "lower_mark_eV": -7.1, "upper_mark_eV": -0.4}, "H 1s": {"electrons_per_atom": 0.3, "centre_eV": -6.79, "lower_mark_eV": -7.8, "upper_mark_eV": -4.2}}, "shares_within_0.3_eV_of_the_valence_band_top_percent": {"O 2p": 98, "Sb 5p": 1, "the rest": 2}, "shares_within_0.3_eV_of_the_conduction_band_bottom_percent": {"Sb 5s": 50, "O 2p": 24, "H 1s": 4, "Sb 5p": 1, "the rest": 22}, "shares_of_the_highest_filled_state_percent": {"O 2p": 98, "the rest": 2}, "shares_of_the_lowest_empty_state_percent": {"Sb 5s": 51, "O 2p": 22, "H 1s": 4, "the rest": 23}}, "ground_state": {"method": "r²SCAN", "program": "our DFT code", "energy_above_hull_meV_per_atom": 25, "magnetic_order": "none"}, "notes_on_the_results": {"notes": ["The remaining notes are on the crystal's structure and ground state.", "An estimate puts this formula's other structure higher. It rests on a stored DFT result in our DFT code's r²SCAN+D4, shifted by a fit to the scale of our DFT code's r²SCAN. Only the shift depends on a structure that a learned potential relaxed."]}, "run_times": {"this_property": ["Our DFT code, r²SCAN single point with density of states (20 atoms, 5×5×5 k-mesh, 11×11×11 k-mesh for the density of states): 97 s on 16 vCPUs (Intel Xeon)."]}}